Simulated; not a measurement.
{"formula": "Ba3AgNb2O9", "space_group": "C2/m", "property": "band gap", "method": {"name": "HSE06, without phonons or spin–orbit coupling", "program": "dft", "known_error": "We have no test on such magnets, and in our tests on 44 magnetic insulators of 3d metals HSE06 missed the measured gap by 0.7 eV on average."}, "notes": ["Whether the gap is direct is judged in the zone of the magnetic cell, which is twice as large as the crystal's primitive cell and folds its bands.", "The remaining notes are on the crystal's structure and ground state.", "r²SCAN can choose the wrong magnetic order, or give one to a crystal that really has none."], "values": {"band_gap_eV": 2.07, "gap_type": "indirect", "least_direct_gap_eV": 2.26, "sizes_of_the_largest_moments_within_atomic_spheres_μB": {"Ag": 0.54, "O": 0.1}}, "structure": {"cell": {"a": 10.348, "b": 5.785, "c": 7.293, "beta": 93.5}, "sites": [["Ag", "2a", 0, 0, 0], ["Ba", "2c", 0, 0, 0.5], ["Ba", "4i", 0.3318, 0, 0.1657], ["Nb", "4i", 0.3383, 0, 0.6694], ["O", "2d", 0, 0.5, 0.5], ["O", "4f", 0.25, 0.25, 0.5], ["O", "4i", 0.1952, 0, 0.8164], ["O", "8j", 0.0743, 0.2591, 0.1888]], "relaxed_in": "r²SCAN", "starting_structure": "a calculated one from the Alexandria database"}, "ground_state": {"method": "r²SCAN", "program": "dft", "energy_above_hull_meV_per_atom": 24, "band_gap_eV": 0.72, "magnetic_order": "antiferromagnetic"}, "notes_on_the_results": {"notes": ["The remaining notes are on the crystal's structure and ground state.", "The crystal's relaxation began in space group P-3m1 with 15 atoms in the primitive cell, and didn't keep that symmetry."]}, "run_times": {"this_property": ["HSE06 single point with band energies (30 atoms, 18 k-points, bands at 14 k-points, spin-polarised): 98 s on 16 vCPUs (AMD EPYC)."]}}